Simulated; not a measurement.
{"formula": "CuMgMn4O8", "space_group": "P1", "property": "Bader charges", "method": {"name": "r²SCAN+U (U = 3 eV on Cu and 1.7 eV on Mn), with Bader's analysis of the density", "program": "our DFT code", "known_error": "In our tests on over 100 crystals, our DFT code's and VASP's mean charges of an element differed by 0.01 e in the median, and by about 0.3 e at most, in perchlorates, where our DFT code's match a calculation with all the electrons."}, "notes": ["Sites are numbered by element in the order of the structure's list, and are given only where an element's atoms differ by 0.05 e or more.", "A Bader charge is not an oxidation state: in a salt it's usually smaller, and in an alloy it also counts how the atoms share the space.", "Our own script averages the atoms' charges, and gives any maximum of the density on a bond between two like atoms of a non-metal or metalloid to those atoms.", "The remaining notes are on the crystal's structure and ground state.", "In our tests on ten oxides and oxychlorides of divalent Cu, the gap in r²SCAN with a U missed measured ones by 0.4 eV on average, and was from 1.0 too narrow to 0.4 too wide.", "r²SCAN+U can choose the wrong magnetic order, or give one to a crystal that really has none.", "Where Cu is beyond divalent, the gap and the moments can be false: r²SCAN with a U gave both to LaCuO₃, whose films are paramagnetic metals (Wang et al., arXiv:2504.07369, 2025).", "With a U, an order of the d orbitals can distort a crystal far more than it really does."], "caution": "The crystal's structure or ground state is in some doubt; see the notes after the results.", "values": {"mean_charges_e": {"Cu": 1.2, "Mg": 1.75, "Mn": 1.79, "O": -1.27}, "charges_of_unlike_sites_e": {"Mn1": 1.54, "Mn2": 2.0, "Mn3": 1.83, "Mn4": 1.81, "O1": -1.34, "O2": -1.24, "O3": -1.22, "O4": -1.21, "O5": -1.28, "O6": -1.28, "O7": -1.3, "O8": -1.26}, "mean_basin_volumes_Å3": {"Cu": 9.1, "Mg": 5.4, "Mn": 8.6, "O": 12.8}}, "structure": {"cell": {"a": 5.767, "b": 5.779, "c": 6.064, "alpha": 118.22, "beta": 117.2, "gamma": 90.92}, "sites": [["Cu", "1a", 0, 0, 0], ["Mg", "1a", 0.6079, 0.3646, 0.2269], ["Mn", "1a", 0.3892, 0.6343, 0.7717], ["Mn", "1a", 0.5003, 0.9998, 0.5004], ["Mn", "1a", 0.9979, 0.9999, 0.5], ["Mn", "1a", 0.9999, 0.4978, 0.0002], ["O", "1a", 0.2107, 0.2497, 0.9859], ["O", "1a", 0.2479, 0.7757, 0.498], ["O", "1a", 0.2572, 0.2208, 0.5068], ["O", "1a", 0.272, 0.7797, 0.0725], ["O", "1a", 0.7256, 0.2216, 0.931], ["O", "1a", 0.7383, 0.7722, 0.4862], ["O", "1a", 0.7474, 0.2243, 0.4954], ["O", "1a", 0.793, 0.7511, 0.0168]], "relaxed_in": "r²SCAN+U (U = 3 eV on Cu and 1.7 eV on Mn)", "starting_structure": "a calculated one from the Materials Project"}, "ground_state": {"method": "r²SCAN+U", "program": "our DFT code", "energy_above_hull_meV_per_atom": 36, "magnetic_order": "ferrimagnetic"}, "notes_on_the_results": {"notes": ["The remaining notes are on the crystal's structure and ground state.", "The crystal's relaxation began in space group Cm with 14 atoms in the primitive cell, and didn't keep that symmetry.", "Learned potentials relaxed some other structures of this formula and put them higher, and DFT didn't calculate them, so one may still be lower.", "Against the structure on which the magnetic orders were first compared, the lowest one's relaxation strains the crystal by up to 1.3% and shifts atoms by up to 0.15 Å."]}, "run_times": {"this_property": ["Our DFT code, r²SCAN+U single point with Bader charges (14 atoms, 294 k-points, spin-polarised): 86 s on 16 vCPUs (AMD EPYC)."]}}